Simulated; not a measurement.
{"material": "amorphous Ge₀.₇Y₀.₃O₁.₈₅ on GaN", "family": "amorphous insulators on GaN and silicon carbide", "design": {"channel": "GaN", "host": "Ge", "guest": "Y", "share": 0.3, "nitrogen": 0}, "what": "one cell of amorphous Ge₀.₇Y₀.₃O₁.₈₅", "formula": "Y12Ge28O74", "method": "Quenched from the melt with the learned potential PET-MAD, which also gave the vibrations, and relaxed with its cell in r²SCAN (our DFT code). The gap with vibrations is from one snapshot, so its difference from the gap at rest is noisy. A gap is at Γ. It passes over one filled level for every 20 anions, and up to as many empty ones that are spread over fewer than ten atoms. The optical permittivity is from r²SCAN in VASP.", "check_against_measurements": {"summary": "Barriers for holes were compared with 18 photoemission values from three groups, mostly of simple oxides on GaN. A change of insulator within one group's values was 0.63 eV off, against 1.03 eV for predicting no change, but among the metal oxides alone it was hardly better than predicting no change. Barriers for electrons failed the same check (1.6 eV off, no better than no change), and oxynitrides, the interface's own dipole and the other properties are unchecked.", "properties": {"barrier for holes": {"bar": "missed, with an error in a change of 0.63 eV, where 0.5 was allowed and predicting no change gives 1.03", "least_change_taken_as_resolved": "0.65 eV"}}, "failed": {"barrier for electrons": "an error in a change of 1.63 eV, against a bar of 0.50 and 1.60 for predicting no change"}}, "known_limit": "Against 12 measured cases on GaN and SiC, ten of this method's conduction edges were within about 0.8 eV, as often high as low. MgO's was about 3 eV too low, and that of an oxide of Al and Ti 1.5 eV too high. So a change in the barrier for electrons between insulators was no better than predicting none.", "caveats": ["By our own rule, a cell is partly crystallised if its cations' strongest Bragg peak is over half a perfect crystal's. Glassy ones have 0.15 to 0.4 of it, and some lie between.", "The hybrid's gaps of these glasses can miss those of real films by about 2 eV either way. Silica's is 9.9 eV against a measured 8.9 (Afanas'ev and Stesmans, 2000), and MgO's barriers on GaN are 2.3 eV for holes and 0.1 for electrons, against a measured 1.2 and 2.8 (Supardan and colleagues, 2019)."], "quench_ps": 14.4, "partly_crystallised": false, "density_g_cm3": 3.905, "optical_permittivity_zz": 2.817, "gap_ev": {"r2scan": 3.765, "hse06": 4.916, "dielectric_dependent_pbe0": 6.747, "dielectric_dependent_pbe0_with_vibrations": 6.548}, "cations": {"Ge": {"anions_around": 4.179, "median_bond_angstrom": 1.759}, "Y": {"anions_around": 6.833, "median_bond_angstrom": 2.343}}, "largest_force_left_ev_angstrom": 0.036, "structure_from_learned_potential": {"lattice_angstrom": [[12.184, 0.0, 0.0], [0.0, 12.184, 0.0], [0.0, 0.0, 12.184]], "sites_fractional": [["O", 0.8905, 0.0661, 0.3578], ["Ge", 0.351, 0.8016, 0.1322], ["O", 0.652, 0.5427, 0.5417], ["O", 0.6836, 0.3171, 0.0364], ["Ge", 0.3733, 0.5393, 0.3967], ["O", 0.8796, 0.8441, 0.3349], ["Y", 0.5284, 0.2046, 0.4069], ["O", 0.5333, 0.1632, 0.0095], ["Ge", 0.7409, 0.4046, 0.3712], ["O", 0.229, 0.8128, 0.7033], ["O", 0.2591, 0.5842, 0.7563], ["Ge", 0.1337, 0.612, 0.4538], ["O", 0.1018, 0.9771, 0.6468], ["Y", 0.1974, 0.8368, 0.3344], ["O", 0.2432, 0.7086, 0.1554], ["O", 0.8238, 0.1754, 0.676], ["Ge", 0.8194, 0.647, 0.0907], ["Ge", 0.0994, 0.03, 0.7825], ["O", 0.8518, 0.3131, 0.869], ["Y", 0.0512, 0.063, 0.4565], ["O", 0.0933, 0.8888, 0.468], ["O", 0.6328, 0.2585, 0.7869], ["O", 0.302, 0.7687, 0.9072], ["O", 0.4367, 0.4393, 0.3175], ["O", 0.0711, 0.6847, 0.3366], ["Y", 0.572, 0.0749, 0.8599], ["O", 0.8761, 0.6909, 0.9673], ["O", 0.4269, 0.1958, 0.8117], ["Y", 0.5841, 0.394, 0.6273], ["O", 0.2375, 0.0827, 0.412], ["O", 0.3006, 0.9215, 0.0665], ["Y", 0.1472, 0.5516, 0.155], ["O", 0.858, 0.4222, 0.4545], ["O", 0.7637, 0.4025, 0.6747], ["O", 0.575, 0.2698, 0.2566], ["O", 0.6714, 0.5198, 0.3194], ["O", 0.4637, 0.0394, 0.4286], ["Ge", 0.3217, 0.3591, 0.5597], ["Y", 0.5057, 0.8563, 0.3884], ["O", 0.808, 0.336, 0.2642], ["O", 0.0843, 0.7194, 0.8555], ["Ge", 0.9907, 0.6225, 0.9084], ["Ge", 0.9275, 0.9655, 0.2624], ["O", 0.6711, 0.3139, 0.4585], ["Ge", 0.8075, 0.2566, 0.9922], ["Ge", 0.8581, 0.0169, 0.7161], ["Y", 0.4846, 0.3283, 0.9136], ["O", 0.696, 0.7114, 0.1169], ["O", 0.8648, 0.9938, 0.5709], ["O", 0.481, 0.7697, 0.0753], ["O", 0.2592, 0.4201, 0.1698], ["Ge", 0.3268, 0.4599, 0.7827], ["O", 0.3279, 0.4135, 0.9144], ["O", 0.6437, 0.1227, 0.5326], ["Ge", 0.2746, 0.9106, 0.9264], ["Ge", 0.7725, 0.2828, 0.7544], ["O", 0.3702, 0.9912, 0.8541], ["O", 0.8613, 0.6551, 0.4374], ["O", 0.6006, 0.8925, 0.2419], ["Ge", 0.6179, 0.6101, 0.4196], ["Ge", 0.6156, 0.0129, 0.6194], ["O", 0.4724, 0.6451, 0.3994], ["Ge", 0.2193, 0.7117, 0.8042], ["Ge", 0.3836, 0.3643, 0.2036], ["O", 0.2619, 0.3673, 0.6877], ["O", 0.4725, 0.3457, 0.0953], ["O", 0.9829, 0.2201, 0.5053], ["O", 0.7973, 0.7158, 0.6403], ["O", 0.0083, 0.4494, 0.2376], ["O", 0.3671, 0.8459, 0.2685], ["O", 0.1985, 0.1339, 0.7939], ["O", 0.3648, 0.4965, 0.5331], ["Ge", 0.3413, 0.0208, 0.5003], ["Ge", 0.2341, 0.2153, 0.3496], ["O", 0.657, 0.7434, 0.4029], ["O", 0.2254, 0.3192, 0.4577], ["O", 0.8127, 0.5035, 0.0971], ["O", 0.1388, 0.9416, 0.8909], ["O", 0.4476, 0.2929, 0.5439], ["Ge", 0.8923, 0.404, 0.1661], ["O", 0.0543, 0.5386, 0.0007], ["Ge", 0.3364, 0.1013, 0.7588], ["Ge", 0.1326, 0.8331, 0.5959], ["O", 0.9651, 0.0779, 0.7962], ["Ge", 0.5962, 0.2316, 0.1224], ["O", 0.6557, 0.9304, 0.0213], ["Ge", 0.7464, 0.0293, 0.0811], ["O", 0.0535, 0.5128, 0.5113], ["O", 0.778, 0.1142, 0.9643], ["O", 0.8915, 0.8796, 0.7794], ["O", 0.6914, 0.1228, 0.1713], ["Ge", 0.9268, 0.7065, 0.3247], ["O", 0.2045, 0.7179, 0.5112], ["O", 0.0137, 0.7505, 0.6208], ["Y", 0.7865, 0.8277, 0.5012], ["O", 0.069, 0.9547, 0.2675], ["O", 0.9242, 0.6756, 0.1864], ["O", 0.7094, 0.0063, 0.7395], ["O", 0.3116, 0.0998, 0.6151], ["Y", 0.8508, 0.5436, 0.5894], ["O", 0.1005, 0.2177, 0.3107], ["O", 0.8633, 0.9637, 0.1339], ["Ge", 0.9108, 0.7512, 0.723], ["O", 0.3239, 0.8827, 0.4814], ["O", 0.4712, 0.448, 0.7531], ["Ge", 0.6075, 0.8266, 0.1186], ["O", 0.9153, 0.2903, 0.0802], ["O", 0.3579, 0.235, 0.2806], ["O", 0.2357, 0.5608, 0.3565], ["Y", 0.8127, 0.1738, 0.4935], ["O", 0.9237, 0.6098, 0.7749], ["O", 0.624, 0.8967, 0.5381], ["Y", 0.0272, 0.359, 0.4093], ["O", 0.5006, 0.0232, 0.6997]]}, "structure_after_r2scan": {"lattice_angstrom": [[11.878, 0.101, 0.113], [0.101, 12.156, 0.196], [0.113, 0.196, 12.623]], "sites_fractional": [["O", 0.8699, 0.0822, 0.3805], ["Ge", 0.3531, 0.8187, 0.1476], ["O", 0.6459, 0.5188, 0.5346], ["O", 0.6892, 0.3258, 0.0259], ["Ge", 0.3651, 0.5253, 0.3936], ["O", 0.8659, 0.8557, 0.3609], ["Y", 0.5202, 0.2211, 0.3887], ["O", 0.5532, 0.1585, 0.9905], ["Ge", 0.739, 0.414, 0.3454], ["O", 0.2452, 0.806, 0.6991], ["O", 0.277, 0.5802, 0.7432], ["Ge", 0.1284, 0.6127, 0.4561], ["O", 0.0921, 0.9571, 0.6599], ["Y", 0.1965, 0.8524, 0.3427], ["O", 0.2475, 0.7252, 0.1838], ["O", 0.8397, 0.1595, 0.6786], ["Ge", 0.8356, 0.6736, 0.0926], ["Ge", 0.098, 0.0091, 0.7888], ["O", 0.8583, 0.3086, 0.8584], ["Y", 0.0306, 0.0476, 0.4906], ["O", 0.1017, 0.8823, 0.4848], ["O", 0.6378, 0.2617, 0.7776], ["O", 0.314, 0.7535, 0.905], ["O", 0.4357, 0.4157, 0.336], ["O", 0.0657, 0.7012, 0.3524], ["Y", 0.557, 0.0457, 0.8675], ["O", 0.9169, 0.7347, 0.9922], ["O", 0.4259, 0.177, 0.8072], ["Y", 0.5839, 0.3581, 0.6189], ["O", 0.225, 0.08, 0.4103], ["O", 0.2953, 0.9193, 0.0602], ["Y", 0.1667, 0.5609, 0.1629], ["O", 0.8562, 0.4078, 0.4313], ["O", 0.7815, 0.3651, 0.641], ["O", 0.5569, 0.299, 0.2297], ["O", 0.6727, 0.5413, 0.319], ["O", 0.4646, 0.0555, 0.4294], ["Ge", 0.3094, 0.3496, 0.5524], ["Y", 0.5105, 0.873, 0.3923], ["O", 0.7997, 0.361, 0.2317], ["O", 0.0976, 0.7108, 0.8386], ["Ge", 0.0061, 0.6399, 0.9249], ["Ge", 0.9098, 0.9829, 0.2908], ["O", 0.6674, 0.3155, 0.4243], ["Ge", 0.8209, 0.2687, 0.9885], ["Ge", 0.8545, 0.0024, 0.7187], ["Y", 0.4814, 0.3152, 0.8933], ["O", 0.6984, 0.7195, 0.0993], ["O", 0.8709, 0.98, 0.5802], ["O", 0.4835, 0.7845, 0.0875], ["O", 0.2993, 0.4471, 0.1732], ["Ge", 0.3204, 0.4435, 0.7652], ["O", 0.3185, 0.3968, 0.8934], ["O", 0.6353, 0.1628, 0.5576], ["Ge", 0.2783, 0.8938, 0.9271], ["Ge", 0.7826, 0.2682, 0.7504], ["O", 0.3769, 0.9724, 0.8534], ["O", 0.8492, 0.6558, 0.4399], ["O", 0.6165, 0.8832, 0.2505], ["Ge", 0.6057, 0.6061, 0.4286], ["Ge", 0.6117, 0.035, 0.6205], ["O", 0.461, 0.6342, 0.3909], ["Ge", 0.2386, 0.7029, 0.7988], ["Ge", 0.4099, 0.3576, 0.2022], ["O", 0.247, 0.3572, 0.677], ["O", 0.4592, 0.3265, 0.0698], ["O", 0.9944, 0.2242, 0.4969], ["O", 0.7973, 0.6814, 0.6463], ["O", 0.0139, 0.463, 0.2304], ["O", 0.3695, 0.8789, 0.2699], ["O", 0.2021, 0.1088, 0.7911], ["O", 0.3437, 0.4892, 0.5272], ["Ge", 0.337, 0.0256, 0.4952], ["Ge", 0.2299, 0.2099, 0.34], ["O", 0.6345, 0.7421, 0.4469], ["O", 0.2225, 0.3095, 0.4483], ["O", 0.8343, 0.5313, 0.0771], ["O", 0.1387, 0.9203, 0.8946], ["O", 0.4387, 0.2823, 0.5358], ["Ge", 0.904, 0.4255, 0.1496], ["O", 0.0766, 0.5587, 0.0151], ["Ge", 0.3439, 0.0809, 0.7456], ["Ge", 0.1349, 0.8159, 0.6059], ["O", 0.9569, 0.0463, 0.8101], ["Ge", 0.5904, 0.2418, 0.1013], ["O", 0.6597, 0.9449, 0.0333], ["Ge", 0.7458, 0.0448, 0.0945], ["O", 0.0407, 0.5112, 0.5042], ["O", 0.8084, 0.1233, 0.9901], ["O", 0.8567, 0.857, 0.7688], ["O", 0.6682, 0.1332, 0.174], ["Ge", 0.9184, 0.7209, 0.3366], ["O", 0.2067, 0.7027, 0.5227], ["O", 0.0104, 0.7363, 0.6313], ["Y", 0.7798, 0.8197, 0.5264], ["O", 0.0548, 0.9682, 0.2984], ["O", 0.9159, 0.6932, 0.2049], ["O", 0.6989, 0.0103, 0.7397], ["O", 0.2988, 0.0928, 0.6098], ["Y", 0.8482, 0.526, 0.5672], ["O", 0.1078, 0.2435, 0.2815], ["O", 0.8519, 0.975, 0.1652], ["Ge", 0.9025, 0.7279, 0.7311], ["O", 0.3334, 0.8859, 0.4776], ["O", 0.4663, 0.4232, 0.7327], ["Ge", 0.6143, 0.8349, 0.1255], ["O", 0.9309, 0.318, 0.0628], ["O", 0.3592, 0.2267, 0.2734], ["O", 0.2231, 0.5532, 0.3563], ["Y", 0.8146, 0.2138, 0.5041], ["O", 0.9128, 0.611, 0.8187], ["O", 0.6313, 0.9293, 0.5325], ["Y", 0.037, 0.3627, 0.3931], ["O", 0.4878, 0.0163, 0.6942]]}, "run_times": ["r²SCAN and HSE06 on the channel's crystal in our DFT code (4 atoms): 11 s on 16 vCPUs (Intel Xeon).", "melt, quench and vibrations of the glass with PET-MAD, 6 runs (114 atoms): 2,127 to 2,451 s each on 4 vCPUs (AMD EPYC).", "r²SCAN relaxation of the glass in our DFT code, 6 runs (114 atoms): 154 to 641 s each on 16 vCPUs (AMD EPYC).", "levels of the glass in our DFT code, once with HSE06 and twice with dielectric-dependent PBE0, 6 runs (114 atoms): 334 to 1,002 s each on 16 vCPUs (AMD EPYC, Intel Xeon).", "melt and quench of the insulator on the channel with PET-MAD, 10 runs (291 atoms): 1,271 to 1,868 s each on 16 vCPUs (AMD EPYC).", "r²SCAN relaxation of the stack in our DFT code, 10 runs (381 atoms): 328 to 844 s each on 16 vCPUs (AMD EPYC, Intel Xeon)."]}